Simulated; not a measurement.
{"formula": "Ag2AuV3S6", "space_group": "P-62m", "property": "magnetic ground state among collinear orders", "method": {"name": "r²SCAN", "program": "dft", "known_error": "On metals of V to Ni other than oxides and halides in our tests, it told rightly whether a magnet has a net moment or is an antiferromagnet in 82 of 96, made strong magnets' net moments 14% too large on average, and gave moments to 13 of 22 that have no magnetic order. Its competing phases and elements may have used any of our builds. Put on one zero, their energies agreed within 0.13 meV per atom in nine of ten, but about one magnetic run in fifty ended in another state."}, "notes": ["The moments are spins alone, and a site's is that within a sphere whose radius is about 0.4 of its atom's shortest bond.", "A label such as S2 counts that element's sites, in the structure's order.", "The values with spin–orbit coupling rest on a further run, with no atom moved and the spins started along c. All the others leave it out.", "Plain r²SCAN's moments in the antiferromagnetic metals that we tested were about right where the measured ones are large, but 1 to 2 μB too high where those are about 2 μB or less. Plain r²SCAN also gives moments, small or large, to many metals that have no magnetic order."], "caution": "Some of these results are doubtful; see the notes after them.", "values": {"magnetic_order": "antiferromagnetic", "kind_of_order_is_decided_in_this_method": true, "net_moment_μB_per_formula_unit": 0.0, "site_moments_μB": {"V": [0.78, -0.78, 0.75, -0.75], "S2": [0.03, -0.03]}, "with_spin_orbit": {"sizes_of_spin_moments_μB": {"V": 0.75}}, "without_it_on_the_same_k_points": {"sizes_of_spin_moments_μB": {"V": 0.75}}, "list_of_orders": [{"order": "the ground state's order (spins opposed in 2/3 of the V–V pairs at 3.21 Å and 2/3 at 5.56 Å)", "energy_meV_per_magnetic_atom": -8.2}, {"order": "spins opposed in 2/3 of the V–V pairs at 3.21 Å and none at 5.56 Å (0.3 μB on V)", "energy_meV_per_magnetic_atom": -0.4}, {"order": "no moments", "energy_meV_per_magnetic_atom": 0}]}, "structure": {"cell": {"a": 5.611, "c": 7.613}, "sites": [["Ag", "2c", "1/3", "2/3", 0], ["Au", "1a", 0, 0, 0], ["V", "3g", 0.3328, 0, 0.5], ["S", "2e", 0, 0, 0.3101], ["S", "4h", "1/3", "2/3", 0.3131]], "relaxed_in": "r²SCAN", "starting_structure": "a calculated one, made by putting other elements into a structure from the Materials Project or the Crystallography Open Database and relaxing it with the learned potential PET-OMat"}, "ground_state": {"method": "r²SCAN", "program": "dft", "energy_above_hull_meV_per_atom": 1}, "notes_on_the_results": {"notes": ["By their coarse meshes of k-points, the list's energies can be several meV off.", "Spins are opposed in 2/3 of the V–V pairs at 3.24 Å. The spins form alternating (110) layers, 2.8 Å apart. DFT often gives a metal weak moments that the real one lacks, so this one's may not be real.", "This is the lowest state found from eight collinear starts. The list's distances and energies, per V, are from rougher runs with fewer k-points, on the structure relaxed from parallel spins. With the two compared states relaxed and with the full k-points, this state lies 13.8 meV per V below the state without moments.", "In its magnetic order, a distortion strains the crystal by up to 0.4% and shifts atoms by up to 0.02 Å, which is averaged out in the structure that is given.", "The ground state's bands, in r²SCAN, touch or overlap only slightly, and that functional can close a real gap."]}}